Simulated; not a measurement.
{"formula": "CuGeAsS", "space_group": "R3m", "property": "electronic permittivity and Born charges", "method": {"name": "HSE06 perturbation theory, with the ions held, on the structure from r²SCAN", "program": "dft", "known_error": "In our tests of HSE06 on 19 crystals without moments, the electronic permittivity was typically 2% from the measured one, and at worst 35% too low."}, "notes": ["HSE06, or a U, can also open a gap in a crystal that is really a metal, and an insulator's response then doesn't apply to it.", "The indices and the reflectance, at normal incidence, hold well below the gap and above the vibrations, and the polarisability is by Clausius and Mossotti's relation. A single permittivity is a mean over directions, and the single index and the reflectance follow from the mean electronic permittivity. The principal indices are listed lowest first, and the birefringence is their spread.", "Tensors have x along a and y in the plane of a and b, and a Born tensor is that of the atom at its site's listed position, with a row for each direction of the field.", "The structure's stability wasn't tested in HSE06.", "The remaining notes are on the crystal's structure and ground state.", "r²SCAN puts Cu's and Ag's filled d levels too high, so such a compound's gap is typically 0.6 to 1.1 eV too narrow, and can close."], "caution": "Some of these results are doubtful; see the notes after them.", "values": {"electronic_permittivity": 11.2, "refractive_index": 3.34, "principal_refractive_indices": [3.319, 3.358, 3.358], "birefringence": 0.039, "reflectance_below_the_gap": 0.291, "electronic_polarisability_Å3_per_formula_unit": 14.8, "electronic_permittivity_tensor": [[11.3, 0, 0], [0, 11.3, 0], [0, 0, 11.0]], "born_charges_e": [{"site": "Cu", "mean": 0.7, "tensor": [[0.78, 0, 0], [0, 0.78, 0], [0, 0, 0.55]]}, {"site": "Ge", "mean": 2.08, "tensor": [[2.15, 0, 0], [0, 2.15, 0], [0, 0, 1.96]]}, {"site": "As", "mean": -1.0, "tensor": [[-1.64, 0, 0], [0, -1.64, 0], [0, 0, 0.27]]}, {"site": "S", "mean": -1.78, "tensor": [[-1.29, 0, 0], [0, -1.29, 0], [0, 0, -2.77]]}]}, "structure": {"cell": {"a": 3.843, "c": 18.811}, "sites": [["Cu", "3a", 0, 0, 0], ["Ge", "3a", 0, 0, 0.4823], ["As", "3a", 0, 0, 0.8728], ["S", "3a", 0, 0, 0.3642]], "relaxed_in": "r²SCAN", "starting_structure": "a calculated one from the Alexandria database"}, "ground_state": {"method": "r²SCAN", "program": "dft", "energy_above_hull_meV_per_atom": 0, "magnetic_order": "none"}, "notes_on_the_results": {"notes": ["The crystal has no gap in r²SCAN, and a separate run found one of 0.39 eV in HSE06.", "Where the gap without exact exchange is narrow or closed, as it is here, HSE06's electronic permittivity can be far off."]}, "run_times": {"this_property": ["HSE06 single point (4 atoms, 108 k-points): 14 s on 16 vCPUs (AMD EPYC).", "HSE06 DFPT permittivity and Born charges with their ground state (4 atoms, 108 k-points, 2,048-point k-mesh for the field's response in a reduced basis, 3×3×3 k-mesh for the exact exchange in that response): 7.6 min on 32 vCPUs (AMD EPYC).", "Together these used 4.1 vCPU-hours."]}}